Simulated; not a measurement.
{"formula": "Ba2CuO2Cl", "space_group": "R-3m", "property": "relaxed structure and formation energy", "method": {"name": "r²SCAN", "program": "dft", "known_error": "On oxides and halides in our tests, it missed measured formation enthalpies by 0.07 eV per atom and volumes by 1% on average. Its competing phases and elements may have used any of our builds. Put on one zero, their energies agreed within 0.13 meV per atom in nine of ten, but about one magnetic run in fifty ended in another state."}, "notes": ["A learned potential took the relaxation's first steps, and DFT finished it. No distortion of lower symmetry was looked for, except any that an order of spins or orbitals brings, so the crystal may be unstable against one.", "The hull is built from a list of measured and predicted phases of these elements, in the same method. Most of those were relaxed by a learned potential and then loosely by DFT, which in a few left the potential's cell as it was.", "In our tests the cohesive energies of 22 transition metals missed by 0.4 eV per atom on average, and a compound carries its elements' errors in proportion.", "The formation energy is relative to bcc Ba, fcc Cu, O₂ molecules and Cl₂ molecules.", "Our list of phases has no other structure of this formula, so none was compared.", "r²SCAN binds monovalent Cu in oxides too weakly against divalent Cu and the metal, by about 0.1 eV for each Cu atom in our test against measurement. So it makes Cu₂O unstable against CuO and Cu, though the real one is stable.", "r²SCAN puts Cu's and Ag's filled d levels too high, so such a compound's gap is typically 0.8 to 1.5 eV too narrow, and can close."], "values": {"formation_energy_eV_per_atom": -2.356, "energy_above_hull_meV_per_atom": 0, "cohesive_energy_eV_per_atom": 4.85, "band_gap_eV": 2.59, "gap_is_direct": true, "least_direct_gap_eV": 2.59, "density_g_per_cm3": 4.48, "volume_Å3_per_atom": 25.04, "magnetic_order": "none", "dimensions_of_bonding": 3, "is_polar": false, "nearest_neighbours_Å": {"Cu–O": 1.79, "Ba–O": 2.57, "Ba–Cl": 3.34}, "neighbours": {"Ba": "3 O at 2.57 Å and 3 Cl at 3.34 Å [BaO₃Cl₃ octahedron, angles 80 to 113°]", "Cu": "2 O at 1.79 Å (180° apart)", "O": "1 Cu at 1.79 Å and 3 Ba at 2.57 Å", "Cl": "6 Ba at 3.34 Å"}, "shortest_distances_of_other_pairs_Å": {"Ba–Cu": 3.51}, "lowest_mixture_of_other_formulas": [{"formula": "Ba2CuO3", "space_group": "Immm", "share_of_atoms": 0.5, "formation_energy_eV_per_atom": -2.188, "structure_is_from": "the Materials Project"}, {"formula": "Ba2OCl2", "space_group": "Ibam", "share_of_atoms": 0.417, "formation_energy_eV_per_atom": -2.935, "structure_is_by_analogy": true}, {"formula": "Cu", "share_of_atoms": 0.083}], "energy_above_that_mixture_meV_per_atom": -39}, "measured": ["Measured at an unlisted temperature: a = 4.264 Å and c = 28.570 Å (Kipka and Müller-Buschbaum, Zeitschrift für anorganische und allgemeine Chemie, 1977; COD 2002176). The relaxed volume is 0.2% larger. In the measured cell, the relaxed fractional coordinates put every atom within 0.02 Å of its measured place.", "Measured: volume 24.99 Å³/atom (diffraction)."], "structure": {"cell": {"a": 4.282, "c": 28.382}, "sites": [["Ba", "6c", 0, 0, 0.2456], ["Cu", "3a", 0, 0, 0], ["O", "6c", 0, 0, 0.063], ["Cl", "3b", 0, 0, 0.5]], "relaxed_in": "r²SCAN", "before_relaxation": {"source": "a measured one from the Crystallography Open Database", "space_group": "R-3m", "cell": {"a": 4.264, "c": 28.57}, "sites": [["Ba", "6c", 0, 0, 0.245], ["Cu", "3a", 0, 0, 0], ["O", "6c", 0, 0, 0.063], ["Cl", "3b", 0, 0, 0.5]]}}, "notes_on_the_results": {"notes": ["Through its 3 O and 3 Cl, Ba shares edges with 9 Ba, and corners with 3 Ba (Ba–Cl–Ba 180°). That count leaves out Cu.", "The relaxed crystal is itself among the listed phases, one from the Materials Project, and the Materials Project or the COD lists a sample in its space group.", "No moments survive from a start with parallel spins.", "The band gap is direct, at the zone-boundary point k = (0.5, 0, 0.5). Here k is in the reciprocal axes of the conventional cell."]}, "run_times": {"relaxation_and_ground_state": ["r²SCAN single point, 2 runs (6 atoms): 5 s (81 k-points, spin-polarised) and 10 s (338 k-points) on 4 vCPUs (AMD EPYC).", "r²SCAN relaxation (6 atoms, 81 k-points, 5 steps): 8 s on 4 vCPUs (AMD EPYC).", "r²SCAN single point with band energies, 3 runs (6 atoms, 81 k-points): from 6 s (bands at 11 k-points) to 10 s (bands at 61 k-points) on 4 vCPUs (AMD EPYC), summing to 23 s.", "Together these used 3.1 vCPU-minutes."]}}